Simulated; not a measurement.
{"step": "Hf(N(CH3)2)(NH)* → Hf(HN(CH3)2)N*", "face": "HfN(100)", "about": "Part of a network of reactions for the thermal atomic layer deposition of HfN on itself. The slab was cut from the crystal at rev-vdW-DF2's lattice (a = 4.529 Å), and is 6.9 Å thick, with its lowest 50% of atoms held and Hf and N outermost. In rev-vdW-DF2 it had the lowest surface energy of 6 endings with the film's own formula, of 6 low-index faces that aren't polar, each in its smallest cell. In rev-vdW-DF2's tests of this slab with Cl, CO and an adatom, a finer k-mesh than the energies' moved an energy of adsorption by up to 0.02 eV (1.1%), a wider cell (where the site was the same) by 0.01 eV (0.6%), and more held layers by 0.07 eV (3.0%), where the percentages are of those energies' mean size. Its low work function can bring the program's warning of density in the vacuum, but 7.5 Å more vacuum moved the energies of NH₃, NH₂ and Br by at most 0.001 eV (0.1% of their binding). Vibrations are taken on a rigid slab, so by the reduced mass the stretch of a bond to one of its N, other than H's, can be a quarter or more too low.", "method": "Plane-wave PAW DFT in our DFT code. rev-vdW-DF2 made the structures and vibrations, from starts that learned potentials proposed, and r²SCAN+rVV10, optB88-vdW and RPBE are single points on those structures. optB88-vdW is close kin to rev-vdW-DF2, so their agreement shows little, and RPBE has no dispersion, so it binds large fragments too weakly. A star marks what is adsorbed. Each fragment is alone in its cell on a clean face, where a film that grows is crowded and rough. Energies are electronic, with no zero-point energy unless they say so. The slab is Hf40N40, with its lowest 40 atoms held, in a cell of 1.03 nm² by 25 Å, with a dipole correction. Its k-mesh is 2×2 shifted for structures and 3×3 for energies, which are extrapolated from a Gaussian smearing of 0.2 eV. Each energy had a search for lower electronic states. rev-vdW-DF2's also tested for a magnet, and the other methods have spin only where it found one. Wavenumbers are with the slab held still, so by the reduced mass the stretch of a bond to one of its atoms is too low, by up to about half where that atom is much the lighter. Reactants and products are each at their lowest found, and apart, from runs that aren't among those timed here. Atoms count as bonded within 1.22 times the sum of their covalent radii plus 0.1 Å, and hollows of different stacking aren't told apart.", "search": "The learned potential PET-MAD began 18 scans and 40 guesses with the bonds half made, and refined the lowest, which it also tried at 24 other places. Another learned potential climbed from 32 copies of the lowest tops. DFT tried 1 of the lowest paths, and a lower one may exist. Moves between sites and conformers are taken to be faster than the step. One calculator jumped between all these structures, which is the likely cause of any warning on its trajectory's energy.", "known_errors": ["Against 15 barriers of small molecules on Ru, Rh, Ir and NiAl, derived from measurements (three are those of functionals that match molecular beams, one of them RPBE), the mean absolute error was 0.41 eV (46% of the mean size) in rev-vdW-DF2, 0.50 (55%) in r²SCAN+rVV10, 0.35 (39%) in optB88-vdW and 0.16 (18%) in RPBE. On average rev-vdW-DF2 put the 7 from the gas 0.56 eV (77%) too low, the 5 splittings on the surface 0.29 eV (31%) too low and the 3 recombinations 0.28 eV (22%) too high. In rev-vdW-DF2, 29 differences between them of over 0.2 eV (0.87 on average) were 58% off, and 86% had the right sign. So rev-vdW-DF2 missed our pass mark (0.2 eV and 25%, with differences under 50% off and 85% right in sign). RPBE met it. Trends between faces are barely tested. No measured case had a halogen, a precursor or a large ligand, or was on Mo or a silicide.", "In all 26 whole reactions that were checked against tabulated enthalpies (of metal halides, carbonyls and RuO₄), all four methods put the way from the gaseous precursor to the film too far uphill, by a mean 1.6 to 1.9 eV a molecule (47% to 57% of the mean size). Their spread doesn't show this error, and how it's shared among the steps is unknown.", "A random 162 steps were searched again on PET-MAD alone, about three times as hard and from another seed. In rev-vdW-DF2 its top was over 0.1 eV lower (about 14% of a typical barrier) in 24, and that much higher in 11. Only 10 of the lower ones were converged saddles that lead to the products, and those were at most 0.5 eV lower.", "As a test of the program alone, VASP made r²SCAN+rVV10 single points on the same structures for 1099 steps of smaller fragments without spin. Its barriers differed from our DFT code's by a mean 0.004 eV (0.6% of their mean size), and by at most 0.03."], "outcome": "The top is a saddle that was converged on DFT's forces, with a negative curvature along its mode. DFT relaxations from its two sides gave the structures before and after it. Those could stop at 0.05 eV/Å, so either may be a shelf and no true minimum.", "top_above_the_reactants_eV": {"rev-vdW-DF2": 2.14, "r²SCAN+rVV10": 2.29, "optB88-vdW": 2.22, "RPBE": 1.57, "range": "0.72 eV, 35% of their mean size (0.15 eV without RPBE)"}, "reaction_energy_eV": {"rev-vdW-DF2": 1.49, "r²SCAN+rVV10": 1.62, "optB88-vdW": 1.53, "RPBE": 0.94, "range": "0.68 eV, 49% of their mean size (0.13 eV without RPBE)", "signs": "agree"}, "rates": {"about": "By transition-state theory, at kT/h over the highest in free energy of the top and the two sides, with no tunnelling, diffusion or count of equivalent paths. Where two fragments meet, a constant is per site, and is to be multiplied by both coverages. The adsorbate's atoms vibrate harmonically on a rigid slab, with imaginary modes and those under 50 cm⁻¹ raised to that, which understates the entropy of what is loosely bound.", "°C": [200, 300, 400], "forward": {"rev-vdW-DF2_zero_point_change_to_the_top_eV": -0.07, "rev-vdW-DF2_prefactor_over_the_top_at_300_°C_per_s": "6.0e+13", "log10_rate_constant_per_s": {"rev-vdW-DF2": [-8.3, -4.4, -1.7], "r²SCAN+rVV10": [-9.9, -5.7, -2.8], "optB88-vdW": [-9.1, -5.1, -2.2], "RPBE": [-2.2, 0.7, 2.6], "range": [7.7, 6.4, 5.4], "range_without_RPBE": [1.6, 1.3, 1.1]}}, "backward": {"rev-vdW-DF2_zero_point_change_to_the_top_eV": -0.18, "rev-vdW-DF2_prefactor_over_the_top_at_300_°C_per_s": "5.6e+12", "log10_rate_constant_per_s": {"rev-vdW-DF2": [7.7, 8.6, 9.3], "r²SCAN+rVV10": [7.5, 8.5, 9.1], "optB88-vdW": [7.3, 8.3, 9.0], "RPBE": [8.0, 8.9, 9.5], "range": [0.7, 0.6, 0.5], "range_without_RPBE": [0.4, 0.3, 0.3]}}}, "in_rev-vdW-DF2": {"apart": {"Hf(N(CH3)2)(NH)*": "Hf to 4 Hf and 1 N; N to 1 Hf (×2)", "Hf(HN(CH3)2)N*": "Hf to 4 Hf and 1 N; N to 1 Hf"}, "along_the_path": {"before": {"eV_against_the_top_on_the_structures_mesh": -1.54, "parting_N11–H12_Å": 1.02, "forming_N6–H12_Å": 4.01, "bonded": "Hf to 4 Hf and 1 N; N to 1 Hf"}, "top": {"eV_against_the_top_on_the_structures_mesh": 0.0, "parting_N11–H12_Å": 1.34, "forming_N6–H12_Å": 1.36, "bonded": "Hf to 4 Hf and 1 N; N to 1 Hf"}, "after": {"eV_against_the_top_on_the_structures_mesh": -0.63, "parting_N11–H12_Å": 2.96, "forming_N6–H12_Å": 1.03, "bonded": "Hf to 4 Hf and 1 N; N to 1 Hf"}}, "at_the_top": {"bonds_to_the_slab_Å": {"Hf1–N(s)": [2.19], "Hf1–Hf(s)": [3.02, 3.2, 3.2, 3.26], "N11–Hf(s)": [2.0]}, "own_bonds_Å": {"Hf1–N6": 2.24, "C2–N6": 1.46, "N6–C7": 1.46, "Hf1–N11": 1.96, "Hf1–H12": 2.04, "N11–H12": 1.34}, "bader_charge_e": -0.44, "bader_charges_e": {"Hf1": 1.17, "C2": 0.34, "N6": -1.17, "C7": 0.34, "N11": -1.46}, "work_function_eV": {"clean": 2.87, "with_it": 3.26}, "d_band_centre_of_the_bonded_atoms_when_clean_eV": 1.44, "largest_move_of_a_slab_atom_Å": 0.32, "wavenumbers_cm-1": "1460i 34 55 70 73 109 118 137 177 188 229 243 297 466 618 715 929 1037 1060 1121 1126 1225 1311 1389 1416 1424 1433 1447 1463 1688 2860 2865 2899 2907 2968 2971", "structure_Å": "Hf1 0.00 0.00 2.17; C2 -1.31 -0.04 5.17; H3 -2.14 0.30 4.53; H4 -1.00 0.81 5.80; H5 -1.70 -0.83 5.84; N6 -0.21 -0.52 4.34; C7 0.89 -1.06 5.13; H8 0.56 -1.88 5.78; H9 1.34 -0.28 5.77; H10 1.67 -1.45 4.46; N11 -0.88 -1.76 2.16; H12 -0.68 -1.44 3.44; Hf(s) 2.10 -0.97 -0.04; Hf(s) -1.02 -2.03 0.18; Hf(s) 1.06 2.11 -0.08; Hf(s) -2.03 1.11 -0.04; N(s) 0.01 0.03 -0.02"}}, "run_times": ["a search for a fragment's poses with the learned potential PET-MAD (92 atoms): 546 s on 16 vCPUs (Intel Xeon).", "a search for a step's saddles with the learned potential PET-MAD (92 atoms): 1,607 s on 16 vCPUs (AMD EPYC).", "rev-vdW-DF2 search for a saddle and its ends in our DFT code, with the learned potential PET-MAD choosing the steps (92 atoms): 1,684 s on 16 vCPUs (Intel Xeon).", "rev-vdW-DF2 relaxation of a slab in our DFT code (80 atoms): 41 s on 16 vCPUs (AMD EPYC).", "rev-vdW-DF2 single point on a slab in our DFT code, with a search for lower electronic states, 3 runs (80 to 92 atoms): 50 to 641 s each on 16 vCPUs (AMD EPYC, Intel Xeon).", "r²SCAN+rVV10 single point on a slab in our DFT code, with a search for lower electronic states, 2 runs (80 to 92 atoms): 185 to 625 s each on 16 vCPUs (AMD EPYC, Intel Xeon).", "optB88-vdW single point on a slab in our DFT code, with a search for lower electronic states, 2 runs (80 to 92 atoms): 68 to 87 s each on 16 vCPUs (AMD EPYC).", "RPBE single point on a slab in our DFT code, with a search for lower electronic states, 2 runs (80 to 92 atoms): 60 to 83 s each on 16 vCPUs (AMD EPYC).", "searches for saddles and their ends with a learned potential, and not DFT (92 atoms): 24 s on one shared H100.", "rev-vdW-DF2 force constants of an adsorbate by finite differences in our DFT code, 2 runs (92 atoms): 1,433 to 2,137 s each on 16 vCPUs (Intel Xeon)."]}